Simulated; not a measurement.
{"formula": "BaBi2Sb", "space_group": "P4/mmm", "property": "Bader charges", "method": {"name": "r²SCAN+rVV10, with Bader's analysis of the density", "program": "our DFT code", "known_error": "In our tests on over 100 crystals, our DFT code's and VASP's mean charges of an element differed by 0.01 e in the median, and by about 0.3 e at most, in perchlorates, where our DFT code's match a calculation with all the electrons."}, "notes": ["A Bader charge is not an oxidation state: in a salt it's usually smaller, and in an alloy it also counts how the atoms share the space.", "Our own script averages the atoms' charges, and gives any maximum of the density on a bond between two like atoms of a non-metal or metalloid to those atoms.", "Electrons between the atoms, as in an electride, count as an atom's unless the density has a maximum there.", "The values leave out spin–orbit coupling."], "structure": {"cell": {"a": 5.003, "c": 5.174}, "sites": [["Ba", "1a", 0, 0, 0], ["Bi", "2e", 0, 0.5, 0.5], ["Sb", "1c", 0.5, 0.5, 0]], "relaxed_in": "r²SCAN+rVV10", "starting_structure": "a calculated one from the Alexandria database"}, "values": {"mean_charges_e": {"Ba": 1.18, "Bi": -0.3, "Sb": -0.59}, "mean_basin_volumes_Å3": {"Ba": 25.8, "Bi": 34.3, "Sb": 35.1}}, "ground_state": {"method": "r²SCAN+rVV10", "program": "our DFT code", "energy_above_hull_meV_per_atom": 102, "magnetic_order": "none"}, "run_times": {"this_property": ["Our DFT code, r²SCAN+rVV10 single point with Bader charges (4 atoms, 1,600 k-points): 42 s on 4 vCPUs (Intel Xeon)."]}}